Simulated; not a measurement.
{"formula": "Hf6PtAl2", "space_group": "P-62m", "property": "orbital make-up of the electronic states", "method": {"name": "r²SCAN, with Löwdin's projections of the states", "program": "our DFT code", "known_error": "In our tests on 61 crystals, our DFT code and VASP agreed within 0.05 eV on a centre and 1 point on a share nine times in ten, but another choice of orbitals often changes a share by 10 to 60% of itself, and typically moves a centre by 0.1 eV, or by 0.3 for an early metal's d and 0.7 for a metal's p."}, "notes": ["Our DFT code projects the states on free atoms' orbitals, made orthogonal by Löwdin's method, and our own script averages over energy, so counts and shares are approximate.", "A shell's centre is the mean energy of the middle 80% of its filled states, over all its element's atoms, and its marks are the means around their 10% and 90% points. Its count includes its share of the bonds, so a formally empty shell has one too.", "Energies are from the Fermi level, and states are counted down to −12 eV, or −17 for Hf 5d and Al 3p. A shell may have gaps between its marks, so its centre is a mean and needn't be a level. Weight in a distant band can pull a mark far out, and the centre too.", "Densities of states are of both spins, and are converged to about 5%, except beside narrow peaks and in dips. Those at the Fermi level are averaged over about 0.1 eV, so beside a steep edge they take in its tail.", "The rest of the states lies in shells that aren't named, such as most elements' outer s, or in no orbital, as between the atoms. Most metals' empty p shells aren't projected on, so their neighbours' counts and shares take in part of that weight.", "These states are calculated without spin–orbit coupling, which would split Hf 5d and Pt 5d."], "values": {"filled_shells": {"Hf 5d": {"electrons_per_atom": 3.0, "centre_eV": -1.73, "lower_mark_eV": -4.8, "upper_mark_eV": -0.3}, "Pt 5d": {"electrons_per_atom": 8.7, "centre_eV": -4.56, "lower_mark_eV": -5.3, "upper_mark_eV": -2.9}, "Al 3p": {"electrons_per_atom": 2.4, "centre_eV": -2.31, "lower_mark_eV": -5.2, "upper_mark_eV": -0.6}}, "states_at_the_fermi_level_per_eV_per_atom": 0.7, "mean_states_per_eV_per_atom_in_ranges_from_the_fermi_level": {"−1.5 to 0 eV": 1.01, "−0.3 to 0 eV": 0.95, "0 to 0.3 eV": 0.61, "0 to 1.5 eV": 0.58}, "shares_at_the_fermi_level_percent": {"Hf 5d": 79, "Al 3p": 7, "Pt 5d": 2, "the rest": 11}, "states_at_the_fermi_level_per_eV_per_atom_of_its_element": {"Hf 5d": 0.83, "Pt 5d": 0.15, "Al 3p": 0.23}}, "structure": {"cell": {"a": 7.919, "c": 3.34}, "sites": [["Hf", "3f", 0.3988, 0, 0], ["Hf", "3g", 0.7331, 0, 0.5], ["Pt", "1a", 0, 0, 0], ["Al", "2d", "1/3", "2/3", 0.5]], "relaxed_in": "r²SCAN", "starting_structure": "a calculated one from the Materials Project"}, "ground_state": {"method": "r²SCAN", "program": "our DFT code", "energy_above_hull_meV_per_atom": 0, "magnetic_order": "none"}, "notes_on_the_results": {"notes": ["Within 1.5 eV of the Fermi level the density of states, per eV and atom and averaged over about 0.1 eV, is highest (1.78) at −0.65 eV. It stays above half of that from −0.83 to −0.12 eV. Within 1.5 eV of the Fermi level it is lowest (0.54) at +0.50 eV."]}, "run_times": {"this_property": ["Our DFT code, r²SCAN single point with density of states (9 atoms, 275 k-points, 2,000-point k-mesh for the density of states): 26 s on 16 vCPUs (AMD EPYC)."]}}